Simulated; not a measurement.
{"formula": "SrCaHf2O6", "space_group": "Imm2", "property": "spontaneous polarisation and its reversal", "method": {"name": "r²SCAN, by the Berry phase along a path from a relaxed non-polar structure, at 0 K", "program": "Our DFT code, with our own scripts for that structure, the path, the branch and the barrier", "known_error": "In our tests on 22 ferroelectric phases, the polarisation at 0 K was typically 28% from the one measured at finite temperature and usually too high, by half or more in all five with barriers under 5 meV per atom. At worst it was 6.6 times the measured one in SrBi₂Ta₂O₉ and 3.5 times in Sn₂P₂S₆, or 1.9 and 2.3 times other published values, which we took up only after seeing those misses. No measurement tests the barrier or the field."}, "notes": ["The polarisation by this route is the change from the reference, a non-polar structure halfway to the reversed crystal, on the one branch that the Berry phase follows over 6 points of a path from there to the crystal, which are interpolated and not relaxed. It is the charge that this route carries, and one that moves other atoms, or turns whole molecules, can give another size or the opposite sign.", "The reference was relaxed with its symmetry held, and is given with its own axes, origin and order of sites.", "The shifts of the crystal's sites run from the reference to the crystal, and are measured from the mean of the O atoms.", "The reference is the top of the path. Another route could be easier.", "The ideal field comes from the path's steepest slope of the energy against the polarisation, with the whole crystal turning over at once. Real crystals switch at far lower fields, by moving the walls between domains, if they don't break down first.", "References were sought only in the crystal's primitive cell. An antipolar order that needs a larger cell wasn't tried, and could lie far lower, even below the crystal.", "The values leave out spin–orbit coupling.", "The remaining notes are on the crystal's structure and ground state.", "The gap in r²SCAN is typically 20 to 30% too narrow, by our tests."], "caution": "Some of these results are doubtful; see the notes after them.", "structure": {"cell": {"a": 5.761, "b": 8.043, "c": 5.729}, "sites": [["Sr", "2a", 0, 0, 0], ["Ca", "2b", 0, 0.5, 0.0335], ["Hf", "4d", 0, 0.2501, 0.5109], ["O", "2a", 0, 0, 0.4262], ["O", "2b", 0, 0.5, 0.618], ["O", "8e", 0.2414, 0.303, 0.2502]], "relaxed_in": "r²SCAN", "starting_structure": "a calculated one, made by putting other elements into a structure from the Materials Project or the Crystallography Open Database and relaxing it with the learned potential PET-OMat"}, "values": {"spontaneous_polarisation_μC_per_cm2": null, "switching_barrier_upper_bound_meV_per_atom": 88.5, "polar_well_depth_upper_bound_meV_per_atom": 88.5, "ideal_switching_field_upper_bound_MV_per_cm": 327, "polarisation_by_this_route_μC_per_cm2": 5.1, "its_components_along_the_axes_μC_per_cm2": {"c": 5.1}, "quanta_between_branches_μC_per_cm2": {"c": 69.2}, "shifts_along_the_polarisation_Å": {"Sr": -0.04, "Ca": 0.15, "Hf": 0.02, "O1": -0.47, "O2": 0.63, "O3": -0.04}, "reference_band_gap_eV": 4.33, "reference_energy_above_the_crystal_meV_per_atom": 88.5, "reference_structure": {"space_group": "Fm-3m", "cell": {"a": 8.201}, "sites": [["Sr", "4a", 0, 0, 0], ["Ca", "4b", 0.5, 0.5, 0.5], ["Hf", "8c", 0.25, 0.25, 0.25], ["O", "24d", 0, 0.25, 0.25]]}}, "ground_state": {"method": "r²SCAN", "program": "our DFT code", "energy_above_hull_meV_per_atom": 20, "magnetic_order": "none"}, "repeats": [{"of": "a switching path", "report": ["Where the record gives no value, any figure that this repeat has for it isn't a value either.", "Spontaneous polarisation, by VASP with r²SCAN, on the crystal relaxed again in that code: 5.0 μC/cm², along +c. A non-polar structure, halfway to the reversed crystal, was relaxed with its symmetry held, and the Berry phase was followed over 6 points on a path from it to the crystal. The value is the charge that this route carries, and one that moves other atoms, or turns whole molecules, can give another size or the opposite sign.", "The reference, printed below with its own axes, origin and order of sites, has space group Fm-3m and 13.79 Å³ per atom, and lies 88.5 meV per atom above the crystal (885 per formula unit), so the polar well is at most that deep.", "{\"group\": \"Fm-3m\", \"cell\": {\"a\": 8.2}, \"sites\": [[\"Sr\", \"4a\", 0, 0, 0], [\"Ca\", \"4b\", 0.5, 0.5, 0.5], [\"Hf\", \"8c\", 0.25, 0.25, 0.25], [\"O\", \"24d\", 0, 0.25, 0.25]]}", "From the reference to the crystal, the crystal's sites move along the polarisation by Sr −0.04, Ca +0.15, Hf +0.02, O1 −0.46, O2 +0.63 and O3 −0.04 Å, measured from the mean of the O atoms.", "Barrier to reversal: 88.5 meV per atom, since the reference is the top of the path. Another route could be easier.", "Ideal switching field: 331 MV/cm, from the path's steepest slope of the energy against the polarisation, with the whole crystal turning over at once. Real crystals switch at far lower fields, by moving the walls between domains, if they don't break down first.", "It has a gap at every point that was calculated on the path, and the reference's gap in r²SCAN is 4.30 eV.", "Only the references that set the first code's values were calculated."], "run_times": {"this_calculation": ["The learned potential PET-OMat, finite-difference Hessian to precondition DFT's relaxation, 3 runs (10 atoms): 8 to 13 s each on 4 vCPUs (AMD EPYC), summing to 33 s."]}}], "notes_on_the_results": {"notes": ["The polarisation is given as this route's and not as the crystal's, since the route carries so little charge for its barrier that a field is unlikely to drive it.", "The path has a gap at every point that was calculated.", "The search went on to far references, which take a large shear, or a shift of over 1.2 Å for some atom or 0.56 Å as a root mean square. Their paths' values are printed only for comparison, since a real crystal may well not switch by so long a route.", "A far one, in space group P-1, lies 258 meV per atom above the crystal. Its unrelaxed path's barrier is 409 meV per atom, and it carries 5.1 μC/cm²."]}, "run_times": {"this_property": ["Our DFT code, r²SCAN relaxation (10 atoms, 4×4×4 k-mesh, 6 steps): 10 s on 4 vCPUs (AMD EPYC).", "Our DFT code, r²SCAN relaxation, 2 runs (10 atoms, 4×4×4 k-mesh): 7 s (2 steps) and 12 s (10 steps) on 16 vCPUs (AMD EPYC).", "Our DFT code, r²SCAN single point (10 atoms, 7×7×7 k-mesh): 9 s on 4 vCPUs (AMD EPYC).", "Our DFT code, r²SCAN single point (10 atoms, 294 k-points): 11 s on 16 vCPUs (AMD EPYC).", "Our DFT code, r²SCAN single point with band energies, 3 runs (10 atoms, 4×4×4 k-mesh): from 6 s (bands at 2 k-points) to 12 s (bands at 7 k-points) on 4 vCPUs (AMD EPYC), summing to 25 s.", "Our DFT code, r²SCAN single point with band energies (10 atoms, 4×4×4 k-mesh, bands at 245 k-points): 11 s on 16 vCPUs (AMD EPYC).", "Our DFT code, r²SCAN single point with Berry-phase polarisation, 15 runs (10 atoms, 5×5×5 k-mesh): 7 to 24 s each on 4 vCPUs (AMD EPYC), summing to 4.1 min.", "Together these used 30 vCPU-minutes."]}}